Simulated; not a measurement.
{"formula": "Fe3RuAl4", "space_group": "P4/mmm", "property": "relaxed structure and formation energy", "method": {"name": "r²SCAN", "program": "dft", "known_error": "On magnetic metals in our tests, it missed measured formation enthalpies by 0.08 eV per atom and volumes by 2% on average. Its competing phases and elements may have used any of our builds. Put on one zero, their energies agreed within 0.13 meV per atom in nine of ten, but about one magnetic run in fifty ended in another state."}, "notes": ["A learned potential took the relaxation's first steps, and DFT finished it. No distortion of lower symmetry was looked for, except any that an order of spins or orbitals brings, so the crystal may be unstable against one.", "The hull is built from a list of measured and predicted phases of these elements, in the same method. Most of those were relaxed by a learned potential and then loosely by DFT, which in a few left the potential's cell as it was.", "In our tests the cohesive energies of 22 transition metals missed by 0.4 eV per atom on average, and a compound carries its elements' errors in proportion.", "The states at the Fermi level are averaged over about 0.1 eV.", "A label such as Fe1 counts that element's sites, in the structure's order.", "The formation energy is relative to ferromagnetic bcc Fe, hcp Ru and fcc Al.", "Our list of phases has no other structure of this formula, so none was compared.", "r²SCAN puts the magnetic metals Cr, Fe and Co too low in energy beside many of their compounds, so one that has been made can seem unstable, most of all where that element is among its competing phases. In our tests, the formation energies of CoSb, Co₂P, Zr₂Co, HfCo₂, FeGe, FeSi and Cr₃Si lay about 0.1 to 0.2 eV per atom above measured ones, but those of Pt's alloys with Cr or Fe (CrPt₃, FePt, FePt₃ and Fe₃Pt) lay about as far below.", "r²SCAN can give a metal moments that are too large, or that the real one lacks, and can choose the wrong order."], "caution": "Some of these results are doubtful; see the notes after them.", "values": {"formation_energy_eV_per_atom": -0.333, "energy_above_hull_meV_per_atom": 101, "cohesive_energy_eV_per_atom": 4.67, "band_gap_eV": 0.0, "states_at_fermi_level_per_eV_per_atom": 0.41, "unenhanced_sommerfeld_coefficient_mJ_per_K2_per_mol_of_atoms": 0.97, "density_g_per_cm3": 6.15, "volume_Å3_per_atom": 12.72, "magnetic_order": "antiferromagnetic", "kind_of_order_is_decided_in_this_method": true, "net_moment_μB_per_formula_unit": 0.0, "dimensions_of_bonding": 3, "is_polar": false, "nearest_neighbours_Å": {"Fe–Al": 2.5, "Ru–Al": 2.56}, "neighbours": {"Fe1": "8 Al at 2.54 Å and 2 Fe at 2.61 Å", "Fe2": "8 Al (4 at 2.50 and 4 at 2.61 Å), 1 Fe at 2.61 Å and 1 Ru at 2.87 Å", "Ru": "8 Al at 2.56 Å, 2 Fe at 2.87 Å and 4 Ru at 3.05 Å", "Al1": "8 Fe (4 at 2.50 and 4 at 2.54 Å) and 2 Al at 2.68 and 2.75 Å", "Al2": "4 Ru at 2.56 Å, 4 Fe at 2.61 Å and 6 Al (1 at 2.75, 1 at 2.78 and 4 at 3.05 Å)"}, "lowest_mixture_of_other_formulas": [{"formula": "Fe2Al", "space_group": "P-3m1", "share_of_atoms": 0.45, "formation_energy_eV_per_atom": -0.227, "structure_is_from": "Alexandria"}, {"formula": "RuAl2", "space_group": "Fddd", "share_of_atoms": 0.375, "formation_energy_eV_per_atom": -0.769, "structure_is_from": "the Materials Project"}, {"formula": "Fe3Al4", "space_group": "C2/m", "share_of_atoms": 0.175, "formation_energy_eV_per_atom": -0.251, "structure_is_by_analogy": true}], "energy_above_that_mixture_meV_per_atom": 101}, "structure": {"cell": {"a": 3.048, "c": 10.951}, "sites": [["Fe", "1a", 0, 0, 0], ["Fe", "2g", 0, 0, 0.2382], ["Ru", "1b", 0, 0, 0.5], ["Al", "2h", 0.5, 0.5, 0.1222], ["Al", "2h", 0.5, 0.5, 0.3731]], "relaxed_in": "r²SCAN", "before_relaxation": {"source": "a calculated one from the Alexandria database", "space_group": "P4/mmm", "cell": {"a": 2.924, "c": 11.574}, "sites": [["Fe", "1a", 0, 0, 0], ["Fe", "2g", 0, 0, 0.2422], ["Ru", "1b", 0, 0, 0.5], ["Al", "2h", 0.5, 0.5, 0.1216], ["Al", "2h", 0.5, 0.5, 0.3678]]}}, "notes_on_the_results": {"notes": ["In its magnetic order, a distortion strains the crystal by up to 0.6%, which is averaged out in the structure that is given."]}, "run_times": {"relaxation_and_ground_state": ["The learned potential PET-OMat, first guess at the structure, which DFT may not use (8 atoms): 13 s on 4 vCPUs (Intel Xeon).", "r²SCAN single point, 2 runs (spin-polarised): 20 s (8 atoms, 98 k-points) and 28 s (16 atoms, 128 k-points, light settings) on 4 vCPUs (Intel Xeon).", "r²SCAN relaxation, 7 runs (spin-polarised): from 12 s (16 atoms, 196 k-points, 6 steps) to 44 s (16 atoms, 192 k-points, 9 steps) on 16 vCPUs (Intel Xeon), summing to 2.5 min.", "r²SCAN single point, 16 runs: from 4 s (8 atoms, 324 k-points, light settings) to 38 s (16 atoms, 192 k-points, spin-polarised, light settings) on 4 vCPUs (Intel Xeon), summing to 4.2 min.", "r²SCAN single point, 8 runs (16 atoms, spin-polarised): from 6 s (200 k-points, light settings) to 23 s (512 k-points) on 16 vCPUs, summing to 1.8 min.", "r²SCAN single point with band energies (16 atoms, 512 k-points, bands at 214 k-points, spin-polarised): 50 s on 16 vCPUs (AMD EPYC).", "Together these used 1.7 vCPU-hours."]}}